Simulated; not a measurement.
{"material": "amorphous SiO₂/largely crystalline HfO₂ with an oxide layer of 75% Sc and 25% Ta", "family": "dipole layers between amorphous silica and largely crystalline hafnia", "design": {"dopant": "Ta", "codopant": "Sc", "share": 75}, "added_cations_1e14_per_cm2": {"Sc": 5.44, "Ta": 1.81}, "method": "Learned potentials made this structure. NEP89 quenched the two films, and PET-MAD relaxed them, and then, with every mass set to 25 u, melted the middle of the stack at 5000 K, held it at 3200 K for 4.5 ps, cooled it to 1400 K in 9 ps and then to 100 K, and relaxed it. r²SCAN at 500 eV (PAW, Γ point, dipole correction) then relaxed it for up to 12 steps, towards 0.12 eV/Å. Atoms tagged 0 stayed where the potentials put them, and those tagged 2 moved as one body. The undoped stacks' and crystalline oxides' values were calculated beforehand in the DFT code, with the same PAW files. A threshold shift is the vacuum step of a blank, which is the same stack with a layer of HfO₂, less this stack's.", "check_against_measurements": "This method missed its check: for six elements, differences between mean shifts were 0.32 V off, where 0.25 was allowed and predicting no change gives 0.44. That supports a large change's direction, and not its size. The other quantities are unchecked. Measured with Sc alone, in other stacks: −0.05 V for a whole film of its oxide, with fixed charge taken out (Adachi et al., ECS Transactions 11(4), 157, 2007).", "limits": "There is no silicon channel, gate metal or fixed charge, and the layer was put at the interface by hand. The potentials have no explicit long-range electrostatics. PET-MAD's energies favour large dipoles more than r²SCAN's do, so it probably exaggerates differences between layers. The slab's free faces can set its gap. The melt's height is fixed by an assumed volume for each oxide, which the added thickness mostly repeats.", "note": "This is one small glass. Its step scatters from glass to glass by 0.6 to 1.2 V, depending on the layer, so only the mean of many is a prediction. A state's shares are as the DFT code divides it among the atoms, and another division would give other shares.", "zero_of_the_shifts": "The blank only adds HfO₂ to HfO₂, which should shift nothing, yet its vacuum step lies 0.26 ± 0.05 V from that of the stack with no layer, for an unknown cause. So the zero of these shifts is unsure by about that much, and those from the blank were mostly more negative than the measured ones. This layer's mean shift is negative from the blank and positive from the stack with no layer, so the calculation doesn't show which way it moves a threshold.", "threshold_shift_of_all_cells_V": {"mean": -0.131, "standard_error": 0.081, "cells": 126, "mean_from_the_stack_with_no_layer": 0.129}, "r2SCAN": {"vacuum_step_hafnia_less_silica_eV": -1.083, "slab_gap_eV": 4.322, "highest_filled_state_shares": {"O": 0.95, "Si": 0.0, "Hf": 0.04, "Sc": 0.0, "Ta": 0.0}, "lowest_empty_state_shares": {"O": 0.34, "Si": 0.01, "Hf": 0.05, "Sc": 0.17, "Ta": 0.43}, "threshold_shift_V": -0.269, "largest_force_left_eV_per_angstrom": 0.089, "dopants": {"Sc": {"effective_coordination_number": 4.61, "oxygen_bond_angstrom": 2.062, "share_of_its_oxygens_on_Si": 0.32, "share_of_its_oxygens_on_Hf": 0.55}, "Ta": {"effective_coordination_number": 4.75, "oxygen_bond_angstrom": 1.921, "share_of_its_oxygens_on_Si": 0.33, "share_of_its_oxygens_on_Hf": 0.22}}, "Si_O_Si_bridges": 43, "oxygens_on_one_Si": 10, "O_O_bonds": 0}, "structure_from_the_learned_potentials": {"cell_angstrom": [10.5, 10.5, 29.0], "elements": "O O O O Si O O Si O Si O Si O O O O O Si Si O O Si Si Si O Si O O O Si O O O Si Si O O O Si O Si O O Si O Si O O Si O O O O O Si O O O O O O Si O Si Si O O O Si O O Si O O Hf O O O O O Hf O Hf Hf O O O Hf Hf O Hf Hf O O Hf Hf O O O O O O O O O Hf O O Hf Hf O O O O O O O Hf O O O Hf Hf Hf O Hf Hf O O O Hf O O O Hf O O O Hf O Hf O Hf O Sc O O Sc O Sc Ta O O O O Sc Ta O O O O O Sc O Sc O", "tags": "1110101011001110101010100111111101010000011100000000000110011100111100011122121222121121222221111111221212212122121121211121112222122112211121221111111111111111111111", "positions_angstrom": [[0.886, 3.913, 10.522], [7.891, 8.54, 9.584], [1.89, 2.205, 12.365], [5.884, 2.443, 5.614], [0.751, 2.48, 11.277], [0.564, 1.267, 5.529], [9.883, 2.21, 12.141], [8.22, 1.629, 8.414], [8.573, 6.12, 9.745], [3.872, 5.587, 10.674], [4.979, 0.571, 7.379], [3.121, 4.092, 7.797], [8.896, 10.379, 11.299], [0.052, 8.829, 9.913], [2.448, 6.044, 14.969], [8.508, 2.124, 5.374], [1.371, 8.327, 15.579], [9.2, 8.319, 5.991], [1.237, 8.039, 9.113], [8.0, 7.351, 5.385], [5.619, 0.831, 10.003], [5.835, 0.018, 8.632], [9.074, 8.947, 10.639], [1.862, 1.843, 8.891], [3.276, 1.653, 5.745], [4.177, 7.96, 9.114], [8.34, 2.031, 9.987], [3.48, 4.808, 9.279], [10.204, 5.718, 11.78], [0.983, 5.491, 10.81], [7.514, 5.469, 12.148], [0.979, 6.452, 9.488], [7.012, 6.582, 7.662], [8.718, 6.256, 11.389], [3.934, 6.487, 6.284], [2.724, 8.495, 9.624], [9.583, 1.3, 7.611], [5.411, 6.386, 5.589], [4.66, 1.943, 6.564], [0.157, 7.94, 5.342], [6.974, 6.236, 6.061], [3.408, 8.524, 13.933], [3.2, 1.709, 9.749], [6.104, 5.383, 12.985], [1.915, 0.639, 7.8], [9.534, 1.0, 6.007], [1.792, 3.168, 7.929], [2.84, 7.321, 5.424], [8.152, 7.243, 8.622], [7.395, 0.229, 8.226], [2.162, 9.77, 5.539], [4.149, 7.168, 7.725], [7.429, 4.682, 5.743], [3.195, 5.057, 6.509], [1.643, 8.293, 5.922], [7.427, 1.639, 12.64], [4.65, 6.936, 10.271], [9.048, 9.944, 5.74], [7.467, 2.858, 7.656], [8.825, 7.827, 11.801], [4.671, 2.651, 11.615], [8.533, 1.447, 11.512], [4.41, 3.12, 7.653], [1.981, 0.748, 6.154], [4.329, 1.339, 10.832], [0.683, 1.54, 9.951], [5.33, 9.038, 8.922], [3.884, 0.137, 11.898], [7.337, 3.072, 6.048], [9.196, 7.953, 7.594], [1.437, 8.235, 7.518], [2.769, 7.59, 15.135], [0.475, 0.772, 19.739], [0.397, 8.658, 19.987], [2.211, 0.568, 23.23], [0.458, 6.967, 23.654], [4.398, 1.778, 14.13], [2.214, 9.815, 21.646], [5.634, 8.689, 18.159], [5.712, 9.822, 21.642], [9.21, 0.57, 23.228], [5.711, 7.295, 21.843], [9.236, 10.142, 19.471], [5.711, 0.572, 23.227], [0.511, 5.958, 19.844], [7.386, 7.888, 16.215], [5.711, 2.045, 21.837], [2.204, 4.743, 19.565], [7.462, 8.409, 22.126], [7.462, 4.527, 23.599], [5.711, 5.822, 23.231], [0.463, 3.155, 22.128], [3.962, 4.526, 23.603], [4.032, 3.714, 16.359], [5.712, 4.874, 19.591], [2.165, 4.377, 16.152], [5.719, 1.048, 17.941], [4.003, 3.464, 19.977], [10.174, 0.48, 15.167], [5.85, 3.572, 18.101], [0.461, 4.525, 23.599], [9.212, 7.29, 21.833], [9.124, 3.591, 18.054], [7.464, 6.969, 23.653], [6.998, 2.653, 16.042], [7.462, 3.159, 22.125], [2.211, 7.288, 21.84], [7.463, 3.418, 20.005], [3.96, 8.407, 22.13], [9.168, 4.905, 19.558], [7.462, 9.777, 23.601], [0.46, 9.774, 23.597], [7.452, 0.701, 19.738], [2.211, 2.038, 21.838], [3.766, 0.737, 19.461], [2.201, 3.319, 18.111], [3.959, 6.968, 23.658], [7.364, 7.39, 18.111], [9.212, 2.041, 21.839], [5.908, 6.66, 13.918], [7.401, 5.968, 19.726], [2.131, 10.09, 19.54], [3.961, 3.158, 22.128], [5.618, 10.205, 19.477], [2.203, 0.366, 14.747], [0.288, 2.314, 18.168], [2.211, 5.818, 23.232], [5.711, 4.573, 21.644], [3.961, 1.718, 23.654], [3.963, 9.776, 23.603], [3.986, 7.493, 18.292], [7.46, 1.719, 23.652], [9.209, 9.818, 21.643], [0.607, 2.99, 16.176], [7.46, 2.182, 18.23], [9.212, 4.567, 21.642], [0.461, 1.716, 23.657], [9.247, 6.467, 18.037], [0.541, 7.352, 18.384], [9.162, 1.042, 17.91], [9.211, 5.821, 23.226], [3.924, 5.981, 19.648], [0.462, 8.404, 22.125], [2.214, 4.567, 21.647], [4.132, 2.37, 18.208], [10.064, 9.119, 17.594], [5.871, 4.073, 13.978], [3.76, 3.426, 13.133], [4.02, 7.736, 16.206], [5.829, 8.178, 15.168], [3.82, 10.445, 13.773], [2.452, 5.718, 11.494], [2.043, 5.967, 17.759], [1.594, 0.639, 17.489], [5.586, 10.114, 14.475], [6.421, 1.814, 14.306], [0.709, 9.99, 16.271], [0.428, 3.458, 19.948], [5.732, 6.09, 17.724], [7.746, 8.666, 19.706], [2.241, 8.601, 18.129], [2.182, 3.565, 14.344], [0.931, 1.996, 14.332], [4.818, 5.114, 11.946], [5.864, 4.34, 16.191], [3.938, 8.724, 20.016]]}, "structure_after_r2SCAN": {"cell_angstrom": [10.5, 10.5, 29.0], "elements": "O O O O Si O O Si O Si O Si O O O O O Si Si O O Si Si Si O Si O O O Si O O O Si Si O O O Si O Si O O Si O Si O O Si O O O O O Si O O O O O O Si O Si Si O O O Si O O Si O O Hf O O O O O Hf O Hf Hf O O O Hf Hf O Hf Hf O O Hf Hf O O O O O O O O O Hf O O Hf Hf O O O O O O O Hf O O O Hf Hf Hf O Hf Hf O O O Hf O O O Hf O O O Hf O Hf O Hf O Sc O O Sc O Sc Ta O O O O Sc Ta O O O O O Sc O Sc O", "tags": "1110101011001110101010100111111101010000011100000000000110011100111100011122121222121121222221111111221212212122121121211121112222122112211121221111111111111111111111", "positions_angstrom": [[0.926, 3.926, 10.49], [7.896, 8.538, 9.595], [1.905, 2.154, 12.295], [5.884, 2.443, 5.614], [0.767, 2.49, 11.233], [0.564, 1.267, 5.529], [9.886, 2.291, 12.098], [8.22, 1.629, 8.414], [8.626, 6.137, 9.736], [3.919, 5.598, 10.658], [4.979, 0.571, 7.379], [3.121, 4.092, 7.797], [8.933, 10.422, 11.266], [0.073, 8.884, 9.861], [2.337, 6.329, 14.643], [8.508, 2.124, 5.374], [1.284, 8.55, 15.48], [9.2, 8.319, 5.991], [1.258, 8.062, 9.111], [8.0, 7.351, 5.385], [5.66, 0.922, 9.951], [5.835, 0.018, 8.632], [9.109, 8.992, 10.601], [1.862, 1.843, 8.891], [3.276, 1.653, 5.745], [4.181, 7.972, 9.105], [8.354, 2.069, 9.969], [3.502, 4.823, 9.266], [10.268, 5.722, 11.779], [1.042, 5.497, 10.802], [7.584, 5.597, 12.141], [1.009, 6.481, 9.5], [7.012, 6.582, 7.662], [8.815, 6.314, 11.369], [3.934, 6.487, 6.284], [2.74, 8.52, 9.623], [9.583, 1.3, 7.611], [5.411, 6.386, 5.589], [4.66, 1.943, 6.564], [0.157, 7.94, 5.342], [6.974, 6.236, 6.061], [3.183, 8.742, 13.618], [3.213, 1.732, 9.699], [6.204, 5.403, 12.957], [1.915, 0.639, 7.8], [9.534, 1.0, 6.007], [1.792, 3.168, 7.929], [2.84, 7.321, 5.424], [8.152, 7.243, 8.622], [7.395, 0.229, 8.226], [2.162, 9.77, 5.539], [4.149, 7.168, 7.725], [7.429, 4.682, 5.743], [3.195, 5.057, 6.509], [1.643, 8.293, 5.922], [7.422, 1.659, 12.582], [4.683, 6.947, 10.237], [9.048, 9.944, 5.74], [7.467, 2.858, 7.656], [8.943, 7.876, 11.778], [4.656, 2.862, 11.459], [8.553, 1.485, 11.485], [4.41, 3.12, 7.653], [1.981, 0.748, 6.154], [4.383, 1.484, 10.755], [0.673, 1.538, 9.927], [5.334, 9.051, 8.942], [3.983, 0.287, 11.813], [7.337, 3.072, 6.048], [9.196, 7.953, 7.594], [1.437, 8.235, 7.518], [2.654, 7.859, 14.882], [0.559, 1.251, 19.491], [0.519, 9.13, 19.686], [2.317, 1.071, 22.912], [0.565, 7.47, 23.336], [4.49, 1.884, 14.086], [2.321, 10.318, 21.328], [5.72, 9.156, 17.718], [5.818, 10.325, 21.324], [9.316, 1.072, 22.91], [5.818, 7.798, 21.525], [9.341, 10.615, 19.184], [5.817, 1.075, 22.908], [0.632, 6.438, 19.547], [7.629, 8.312, 15.936], [5.817, 2.548, 21.518], [2.309, 5.201, 19.24], [7.568, 8.912, 21.808], [7.568, 5.03, 23.281], [5.817, 6.324, 22.913], [0.569, 3.658, 21.81], [4.069, 5.029, 23.285], [4.134, 4.14, 15.949], [5.82, 5.349, 19.268], [2.22, 4.715, 15.842], [5.82, 1.498, 17.613], [4.116, 3.944, 19.658], [10.191, 0.782, 14.956], [5.933, 4.05, 17.768], [0.567, 5.028, 23.281], [9.318, 7.793, 21.515], [9.236, 4.057, 17.767], [7.57, 7.472, 23.335], [7.184, 3.015, 15.836], [7.568, 3.662, 21.807], [2.317, 7.79, 21.522], [7.55, 3.92, 19.689], [4.066, 8.91, 21.812], [9.282, 5.383, 19.25], [7.568, 10.28, 23.283], [0.566, 10.277, 23.279], [7.537, 1.177, 19.432], [2.318, 2.541, 21.52], [3.877, 1.202, 19.143], [2.318, 3.732, 17.803], [4.065, 7.47, 23.34], [7.505, 7.862, 17.844], [9.319, 2.544, 21.52], [6.041, 6.432, 14.204], [7.498, 6.455, 19.42], [2.227, 10.57, 19.23], [4.067, 3.661, 21.81], [5.74, 10.643, 19.13], [2.244, 0.575, 14.69], [0.377, 2.749, 17.908], [2.317, 6.321, 22.913], [5.817, 5.076, 21.326], [4.067, 2.221, 23.336], [4.069, 10.279, 23.285], [4.078, 7.954, 17.976], [7.566, 2.222, 23.334], [9.315, 10.321, 21.325], [0.658, 3.345, 15.917], [7.567, 2.654, 17.935], [9.318, 5.07, 21.324], [0.567, 2.219, 23.339], [9.355, 6.911, 17.757], [0.646, 7.793, 18.067], [9.261, 1.504, 17.639], [9.317, 6.324, 22.907], [4.036, 6.452, 19.313], [0.568, 8.907, 21.807], [2.32, 5.07, 21.329], [4.242, 2.819, 17.91], [10.087, 9.552, 17.391], [6.013, 3.996, 13.764], [3.908, 3.538, 13.125], [3.948, 8.018, 15.896], [5.934, 8.281, 15.15], [3.836, 10.582, 13.66], [2.509, 5.717, 11.478], [2.125, 6.368, 17.451], [1.635, 1.037, 17.27], [5.547, 10.119, 14.353], [6.517, 1.938, 14.292], [0.785, 10.345, 16.045], [0.542, 3.946, 19.639], [5.867, 6.598, 17.357], [7.76, 9.17, 19.425], [2.341, 9.064, 17.83], [2.205, 3.826, 14.058], [0.935, 2.252, 14.155], [4.884, 5.283, 11.98], [5.998, 4.75, 15.839], [4.079, 9.201, 19.68]]}, "run_times": ["melt and quench of 2 cells with the learned potential PET-MAD, 64 runs (166 atoms): 2,144 to 5,477 s each on 4 vCPUs (AMD EPYC, Intel Xeon).", "r²SCAN relaxation, 127 runs (166 atoms): 121 to 1,001 s each on 16 vCPUs (AMD EPYC, Intel Xeon).", "HSE06 single point, 4 runs (166 atoms): 422 to 528 s each on 16 vCPUs (AMD EPYC)."]}